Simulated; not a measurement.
{"material": "amorphous SiO₂/largely crystalline HfO₂ with an oxide layer of 75% B and 25% Ga", "family": "dipole layers between amorphous silica and largely crystalline hafnia", "design": {"dopant": "B", "codopant": "Ga", "share": 25}, "added_cations_1e14_per_cm2": {"B": 5.44, "Ga": 1.81}, "method": "Learned potentials made this structure. NEP89 quenched the two films, and PET-MAD relaxed them, and then, with every mass set to 25 u, melted the middle of the stack at 5000 K, held it at 3200 K for 4.5 ps, cooled it to 1400 K in 9 ps and then to 100 K, and relaxed it. r²SCAN at 500 eV (PAW, Γ point, dipole correction) then relaxed it for up to 12 steps, towards 0.12 eV/Å. Atoms tagged 0 stayed where the potentials put them, and those tagged 2 moved as one body. The undoped stacks' and crystalline oxides' values were calculated beforehand in the DFT code, with the same PAW files. A threshold shift is the vacuum step of a blank, which is the same stack with a layer of HfO₂, less this stack's.", "check_against_measurements": "This method missed its check: for six elements, differences between mean shifts were 0.32 V off, where 0.25 was allowed and predicting no change gives 0.44. That supports a large change's direction, and not its size. The other quantities are unchecked. No measured shift was compared for B. No measured shift was compared for Ga.", "limits": "There is no silicon channel, gate metal or fixed charge, and the layer was put at the interface by hand. The potentials have no explicit long-range electrostatics. PET-MAD's energies favour large dipoles more than r²SCAN's do, so it probably exaggerates differences between layers. The slab's free faces can set its gap. The melt's height is fixed by an assumed volume for each oxide, which the added thickness mostly repeats.", "note": "This is one small glass. Its step scatters from glass to glass by 0.6 to 1.2 V, depending on the layer, so only the mean of many is a prediction. A state's shares are as the DFT code divides it among the atoms, and another division would give other shares.", "zero_of_the_shifts": "The blank only adds HfO₂ to HfO₂, which should shift nothing, yet its vacuum step lies 0.26 ± 0.05 V from that of the stack with no layer, for an unknown cause. So the zero of these shifts is unsure by about that much, and those from the blank were mostly more negative than the measured ones.", "threshold_shift_of_all_cells_V": {"mean": 0.026, "standard_error": 0.08, "cells": 128, "mean_from_the_stack_with_no_layer": 0.29}, "r2SCAN": {"vacuum_step_hafnia_less_silica_eV": -1.386, "slab_gap_eV": 3.229, "highest_filled_state_shares": {"O": 0.95, "Si": 0.05, "Hf": 0.0, "Ga": 0.0, "B": 0.0}, "lowest_empty_state_shares": {"O": 0.4, "Si": 0.0, "Hf": 0.6, "Ga": 0.0, "B": 0.0}, "threshold_shift_V": 0.618, "largest_force_left_eV_per_angstrom": 0.055, "dopants": {"B": {"effective_coordination_number": 3.06, "oxygen_bond_angstrom": 1.39, "share_of_its_oxygens_on_Si": 0.37, "share_of_its_oxygens_on_Hf": 0.74}, "Ga": {"effective_coordination_number": 4.42, "oxygen_bond_angstrom": 1.894, "share_of_its_oxygens_on_Si": 0.22, "share_of_its_oxygens_on_Hf": 0.78}}, "Si_O_Si_bridges": 42, "oxygens_on_one_Si": 11, "O_O_bonds": 0}, "structure_from_the_learned_potentials": {"cell_angstrom": [10.5, 10.5, 29.0], "elements": "O Si Si O O Si Si O O Si O O O O O O Si Si O O O O O Si O O O O O Si O O Si Si Si O O O O O Si O Si O O Si O Si O O O O O O Si Si Si O Si O Si O O O O O Si Si Si O O O O O Hf O O O O O Hf O Hf O Hf O O O O Hf O O O O O Hf O Hf Hf O Hf O O Hf Hf O O O O Hf O O Hf O O Hf Hf O Hf Hf O Hf Hf O O O Hf O O O O Hf O Hf O O Hf Hf O O O O O O Ga B O B B O O O O B O O B O Ga O O B O O", "tags": "10001001011011011111001100001111101001110010110010011001110010110010011122221221212122121122222112222121121211221221121211111121211221122211111111111111111111111111", "positions_angstrom": [[9.845, 3.822, 9.716], [0.858, 0.258, 6.717], [0.683, 7.931, 6.369], [0.767, 7.976, 7.999], [9.604, 2.521, 13.24], [5.648, 7.048, 6.624], [1.409, 3.101, 6.782], [5.819, 5.385, 11.354], [6.904, 7.275, 5.572], [2.6, 1.354, 13.773], [0.28, 8.858, 12.352], [8.52, 2.298, 8.245], [5.567, 2.712, 11.185], [6.294, 0.253, 11.854], [2.857, 6.079, 8.089], [2.046, 0.304, 12.66], [5.55, 4.111, 10.411], [6.749, 1.787, 11.809], [9.362, 6.723, 11.752], [1.952, 9.271, 10.351], [10.346, 3.455, 6.524], [1.143, 9.414, 5.835], [2.267, 0.919, 15.313], [9.582, 8.312, 11.381], [4.306, 6.373, 5.968], [8.108, 4.556, 7.023], [7.948, 8.412, 7.656], [8.141, 2.042, 5.772], [8.166, 9.019, 11.716], [8.44, 3.069, 9.633], [0.279, 4.769, 12.739], [1.746, 4.918, 10.098], [4.878, 6.703, 11.661], [8.178, 8.204, 6.035], [6.662, 9.286, 11.235], [1.36, 10.481, 8.24], [1.685, 6.778, 5.841], [1.756, 2.733, 13.589], [6.438, 9.462, 9.651], [2.927, 8.386, 12.568], [8.206, 0.493, 6.325], [6.148, 6.028, 7.772], [0.507, 3.155, 12.672], [6.993, 0.261, 7.42], [2.022, 10.395, 17.572], [1.786, 9.353, 11.98], [1.627, 2.932, 8.369], [8.802, 3.104, 6.848], [9.986, 8.892, 9.904], [5.395, 8.51, 7.353], [6.852, 3.969, 9.274], [0.975, 2.666, 11.16], [3.773, 6.689, 10.456], [9.749, 0.4, 6.839], [2.838, 5.842, 6.495], [0.958, 3.54, 9.784], [9.481, 5.708, 13.007], [8.291, 4.582, 13.475], [6.639, 9.308, 8.088], [1.596, 1.596, 6.149], [1.465, 1.267, 16.672], [2.412, 4.269, 6.209], [5.729, 8.066, 11.714], [8.04, 2.137, 10.863], [9.667, 7.594, 5.846], [8.064, 9.692, 5.33], [3.139, 5.521, 9.55], [0.899, 9.18, 9.09], [7.376, 5.182, 8.34], [8.306, 5.952, 9.311], [1.868, 2.547, 17.541], [4.229, 4.29, 9.531], [4.602, 6.544, 21.858], [4.272, 8.293, 23.669], [3.123, 10.044, 23.243], [7.081, 4.794, 23.623], [8.267, 3.04, 15.274], [9.525, 8.297, 23.666], [7.124, 10.047, 21.664], [8.274, 9.93, 15.706], [0.46, 1.294, 22.137], [8.694, 8.929, 19.042], [5.716, 4.793, 22.145], [0.831, 8.308, 19.986], [3.126, 3.044, 23.241], [1.829, 4.799, 23.619], [6.16, 1.156, 16.023], [7.129, 6.538, 21.662], [7.111, 2.3, 13.323], [7.046, 10.037, 19.414], [4.6, 3.044, 21.85], [4.598, 10.047, 21.859], [9.851, 6.548, 21.854], [1.827, 1.294, 23.609], [9.524, 4.799, 23.67], [2.271, 10.424, 19.714], [3.284, 1.534, 19.734], [8.38, 6.544, 23.246], [5.714, 1.296, 22.148], [9.522, 1.29, 23.665], [8.378, 3.045, 23.252], [3.392, 8.707, 19.458], [1.874, 3.048, 21.657], [6.942, 2.861, 19.4], [6.876, 6.545, 19.25], [7.13, 3.045, 21.665], [6.618, 5.308, 17.434], [9.85, 3.048, 21.861], [6.126, 1.195, 20.146], [7.231, 8.229, 15.805], [9.844, 10.044, 21.848], [7.083, 8.294, 23.615], [8.438, 1.217, 16.396], [1.874, 10.041, 21.656], [1.878, 6.544, 21.657], [4.62, 4.65, 18.01], [10.136, 7.734, 18.444], [4.269, 1.299, 23.669], [2.675, 6.769, 19.726], [3.126, 6.543, 23.244], [3.129, 4.653, 19.486], [1.902, 2.979, 19.509], [2.075, 6.452, 16.254], [6.719, 6.644, 14.781], [1.443, 6.496, 18.274], [3.132, 8.338, 16.839], [0.465, 4.798, 22.142], [0.795, 8.504, 16.839], [1.831, 8.296, 23.614], [8.999, 7.176, 16.549], [5.452, 10.22, 17.867], [8.378, 10.043, 23.245], [7.08, 1.298, 23.624], [7.028, 4.876, 15.513], [6.085, 8.315, 20.041], [4.271, 4.79, 23.664], [0.464, 8.298, 22.138], [5.712, 8.295, 22.145], [0.303, 4.579, 19.931], [5.508, 2.926, 18.096], [3.398, 5.095, 16.549], [8.736, 3.741, 19.05], [6.074, 4.792, 19.954], [9.015, 6.089, 19.182], [5.551, 2.166, 14.598], [9.785, 6.525, 15.615], [0.258, 5.677, 15.985], [3.08, 7.296, 13.382], [5.672, 10.437, 16.483], [2.27, 7.056, 14.407], [0.725, 1.276, 20.005], [4.572, 6.638, 18.718], [4.124, 6.452, 13.066], [9.539, 4.756, 19.381], [7.884, 1.177, 18.304], [5.544, 9.376, 15.661], [8.464, 3.124, 13.816], [5.481, 3.884, 15.111], [4.69, 8.443, 18.041], [4.186, 1.537, 13.642], [10.388, 1.198, 16.497], [1.997, 9.082, 17.03], [9.482, 6.718, 14.289], [6.563, 7.9, 17.65]]}, "structure_after_r2SCAN": {"cell_angstrom": [10.5, 10.5, 29.0], "elements": "O Si Si O O Si Si O O Si O O O O O O Si Si O O O O O Si O O O O O Si O O Si Si Si O O O O O Si O Si O O Si O Si O O O O O O Si Si Si O Si O Si O O O O O Si Si Si O O O O O Hf O O O O O Hf O Hf O Hf O O O O Hf O O O O O Hf O Hf Hf O Hf O O Hf Hf O O O O Hf O O Hf O O Hf Hf O Hf Hf O Hf Hf O O O Hf O O O O Hf O Hf O O Hf Hf O O O O O O Ga B O B B O O O O B O O B O Ga O O B O O", "tags": "10001001011011011111001100001111101001110010110010011001110010110010011122221221212122121122222112222121121211221221121211111121211221122211111111111111111111111111", "positions_angstrom": [[9.968, 3.757, 9.766], [0.858, 0.258, 6.717], [0.683, 7.931, 6.369], [0.767, 7.976, 7.999], [9.806, 2.448, 13.147], [5.648, 7.048, 6.624], [1.409, 3.101, 6.782], [5.902, 5.414, 11.311], [6.904, 7.275, 5.572], [2.856, 1.316, 13.713], [0.355, 8.975, 12.355], [8.52, 2.298, 8.245], [5.631, 2.743, 11.238], [6.436, 0.277, 11.824], [2.857, 6.079, 8.089], [2.318, 0.284, 12.576], [5.598, 4.114, 10.415], [6.857, 1.821, 11.781], [9.597, 6.733, 11.762], [1.992, 9.228, 10.317], [10.346, 3.455, 6.524], [1.143, 9.414, 5.835], [2.558, 0.785, 15.224], [9.678, 8.338, 11.415], [4.306, 6.373, 5.968], [8.108, 4.556, 7.023], [7.948, 8.412, 7.656], [8.141, 2.042, 5.772], [8.221, 8.944, 11.764], [8.497, 3.175, 9.603], [0.508, 4.702, 12.699], [1.815, 4.924, 10.12], [4.953, 6.719, 11.625], [8.178, 8.204, 6.035], [6.74, 9.284, 11.244], [1.36, 10.481, 8.24], [1.685, 6.778, 5.841], [1.961, 2.673, 13.586], [6.51, 9.427, 9.66], [2.956, 8.307, 12.527], [8.206, 0.493, 6.325], [6.148, 6.028, 7.772], [0.726, 3.084, 12.64], [6.993, 0.261, 7.42], [2.328, 10.266, 17.474], [1.889, 9.353, 11.946], [1.627, 2.932, 8.369], [8.802, 3.104, 6.848], [10.003, 8.919, 9.922], [5.395, 8.51, 7.353], [6.852, 3.969, 9.274], [1.199, 2.608, 11.138], [3.856, 6.716, 10.411], [9.749, 0.4, 6.839], [2.838, 5.842, 6.495], [1.062, 3.524, 9.802], [9.719, 5.646, 12.953], [8.511, 4.529, 13.363], [6.639, 9.308, 8.088], [1.596, 1.596, 6.149], [1.787, 1.148, 16.592], [2.412, 4.269, 6.209], [5.764, 8.104, 11.734], [8.107, 2.218, 10.827], [9.667, 7.594, 5.846], [8.064, 9.692, 5.33], [3.191, 5.532, 9.547], [0.899, 9.18, 9.09], [7.376, 5.182, 8.34], [8.397, 5.767, 9.348], [2.254, 2.414, 17.452], [4.267, 4.288, 9.545], [5.016, 6.427, 21.762], [4.686, 8.176, 23.573], [3.538, 9.927, 23.147], [7.495, 4.677, 23.526], [8.555, 3.004, 15.188], [9.939, 8.18, 23.57], [7.538, 9.93, 21.567], [8.63, 9.883, 15.552], [0.874, 1.177, 22.04], [9.038, 8.744, 19.022], [6.131, 4.676, 22.048], [1.21, 8.22, 19.901], [3.541, 2.926, 23.144], [2.243, 4.682, 23.523], [6.474, 1.09, 15.932], [7.544, 6.421, 21.565], [7.303, 2.296, 13.29], [7.398, 9.907, 19.292], [5.014, 2.927, 21.754], [5.012, 9.929, 21.762], [10.265, 6.43, 21.757], [2.242, 1.177, 23.513], [9.938, 4.682, 23.573], [2.641, 10.283, 19.612], [3.669, 1.386, 19.631], [8.794, 6.427, 23.15], [6.129, 1.179, 22.052], [9.936, 1.173, 23.568], [8.792, 2.928, 23.155], [3.764, 8.574, 19.342], [2.288, 2.931, 21.56], [7.346, 2.746, 19.311], [7.274, 6.464, 19.146], [7.544, 2.927, 21.569], [7.009, 5.29, 17.329], [10.264, 2.931, 21.765], [6.524, 1.076, 20.043], [7.579, 8.191, 15.701], [10.258, 9.927, 21.752], [7.497, 8.177, 23.519], [8.76, 1.154, 16.267], [2.288, 9.924, 21.56], [2.293, 6.426, 21.56], [5.032, 4.556, 17.845], [10.5, 7.6, 18.4], [4.683, 1.181, 23.572], [3.104, 6.614, 19.633], [3.54, 6.426, 23.148], [3.562, 4.525, 19.364], [2.318, 2.849, 19.415], [2.348, 6.306, 16.203], [7.002, 6.627, 14.687], [1.818, 6.372, 18.23], [3.454, 8.212, 16.722], [0.879, 4.681, 22.046], [1.12, 8.36, 16.775], [2.245, 8.179, 23.517], [9.292, 7.11, 16.523], [5.727, 10.15, 17.763], [8.792, 9.926, 23.149], [7.495, 1.181, 23.528], [7.378, 4.866, 15.402], [6.442, 8.202, 19.959], [4.685, 4.673, 23.567], [0.878, 8.18, 22.042], [6.127, 8.178, 22.048], [0.703, 4.439, 19.829], [5.93, 2.84, 17.995], [3.709, 4.995, 16.463], [9.152, 3.582, 18.914], [6.503, 4.696, 19.846], [9.408, 5.93, 19.094], [5.804, 2.168, 14.597], [10.063, 6.41, 15.62], [0.509, 5.543, 16.021], [3.13, 7.219, 13.334], [5.976, 10.372, 16.394], [2.327, 6.949, 14.356], [1.12, 1.164, 19.904], [4.976, 6.527, 18.586], [4.196, 6.403, 13.017], [9.942, 4.606, 19.266], [8.239, 1.024, 18.175], [5.887, 9.312, 15.562], [8.684, 3.072, 13.726], [5.788, 3.871, 15.179], [5.032, 8.344, 17.909], [4.434, 1.579, 13.614], [10.708, 1.144, 16.421], [2.319, 8.952, 16.93], [9.738, 6.574, 14.294], [6.928, 7.906, 17.571]]}, "run_times": ["melt and quench of 2 cells with the learned potential PET-MAD, 64 runs (164 atoms): 2,203 to 5,410 s each on 4 vCPUs (AMD EPYC, Intel Xeon).", "r²SCAN relaxation, 128 runs (164 atoms): 99 to 746 s each on 16 vCPUs (AMD EPYC, Intel Xeon).", "HSE06 single point, 4 runs (164 atoms): 382 to 985 s each on 16 vCPUs (AMD EPYC, Intel Xeon)."]}